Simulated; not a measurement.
{"formula": "AgGaS2", "space_group": "I-42d", "property": "the elastic constants, and the bulk, shear and Young's moduli", "method": {"name": "small strains, starting from the crystal as relaxed in LAK", "program": "VASP 6.6.1", "run_in": "LAK", "as_run": ["VASP strained the relaxed crystal, in LAK."], "in_general": "The cell is strained slightly along each independent direction, its atoms are relaxed, and the elastic constants are read from the stresses, in the ground state's own method and magnetic order. The moduli are Hill's means for a dense polycrystal at 0 K. They say how a perfect crystal gives at first, and nothing of when it yields or breaks. Our DFT code, VASP or ABINIT gives the forces and stresses, and our own scripts fit the constants to them. Outside our DFT code they also relax the atoms, and they correct VASP's stress for its cutoff."}, "notes": ["VASP strained the relaxed crystal, in LAK."], "values": {"bulk_modulus_in_GPa": 64, "shear_modulus_in_GPa": 23, "Young's_modulus_in_GPa": 62}, "structure": {"cell": {"a": 5.891, "c": 10.463}, "sites": [["Ag", "4a", 0, 0, 0], ["Ga", "4b", 0, 0, 0.5], ["S", "8d", 0.2965, 0.25, 0.125]], "relaxed_in": "LAK", "starting_structure": "a measured one from the Crystallography Open Database"}, "notes_on_the_results": {"notes": ["Elastic constants in GPa (atoms relaxed under strains of about 1%, x along a and y in the plane of a and b): C₁₁ = 89.6, C₁₂ = 52.3, C₁₃ = 54.8, C₃₃ = 75.1, C₄₄ = 30.1, C₆₆ = 32.6.", "A polycrystal, by Hill's mean: bulk modulus 64.0 GPa, shear modulus 23.1 GPa, Young's modulus 61.7 GPa, Poisson's ratio 0.34."]}, "run_times": {"this_calculation": ["The learned potential PET-OMat, finite-difference Hessian to precondition DFT's relaxation, 5 runs (8 atoms): 7 to 10 s each on 4 vCPUs, summing to 47 s.", "VASP, LAK relaxation in a fixed cell for the elastic constants, 5 runs (8 atoms, 5×5×5 k-mesh): from 1.8 min (2 steps) to 17 min (13 steps) on 16 vCPUs, summing to 52 min.", "Together these used 14 vCPU-hours."]}}